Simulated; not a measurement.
{"formula": "PdO", "space_group": "P4_2/mmc", "property": "band gap", "method": {"name": "HSE06, without phonons or spin–orbit coupling, but for the values that name the coupling", "program": "dft", "known_error": "We have no test on such crystals, and in our tests on nine compounds of Pd, Pt or Ir without moments, none an oxide, fluoride or chloride, HSE06 missed the measured gap by 0.3 eV on average, either way."}, "notes": ["The change that spin–orbit coupling makes to the gap is from HSE06 made self-consistent with it."], "caution": "The crystal's structure or ground state is in some doubt; see the notes after the results.", "values": {"band_gap_eV": 0.9, "gap_type": "direct", "valence_top_at": "M", "conduction_bottom_at": "M", "least_direct_gap_eV": 0.9, "band_gap_with_spin_orbit_eV": 0.84, "least_direct_gap_with_spin_orbit_eV": 0.84}, "measured": ["Measured: band gap 0.8 eV.", "Measured: band gap 1.0 eV.", "Measured: optical gap 0.8 eV (298 K, Kramers-Kronig analysis).", "Measured: optical gap 0.6 eV (298 K, diffuse reflectance)."], "structure": {"cell": {"a": 3.054, "c": 5.365}, "sites": [["Pd", "2c", 0, 0.5, 0], ["O", "2e", 0, 0, 0.25]], "relaxed_in": "r²SCAN", "starting_structure": "a calculated one from the Open Quantum Materials Database"}, "ground_state": {"method": "r²SCAN", "program": "dft", "energy_above_hull_meV_per_atom": 0, "band_gap_eV": 0.0, "magnetic_order": "none"}, "notes_on_the_results": {"notes": ["The structure was relaxed as a metal's, since r²SCAN leaves it no gap.", "The remaining notes are on the crystal's structure and ground state.", "The crystal's relaxation began in space group C2/c with 4 atoms in the primitive cell, and ended within 0.03 Å of the higher symmetry of space group P4_2/mmc.", "The ground state's bands, in r²SCAN, touch or overlap only slightly, and that functional can close a real gap."]}, "run_times": {"this_property": ["HSE06 single point with band energies, 2 runs (4 atoms, 405 k-points): 9 s (bands at 9 k-points) and 16 s (bands at 5 k-points) on 16 vCPUs (AMD EPYC).", "HSE06 single point (4 atoms, 405 k-points): 7 s on 16 vCPUs (AMD EPYC).", "r²SCAN+SOC single point with band energies (4 atoms, 512 k-points, with a search for the band edges over many further k-points): 14 s on 4 vCPUs (AMD EPYC).", "HSE06+SOC single point with band energies, 2 runs (4 atoms, 405 k-points): 49 s (bands at 5 k-points) and 59 s (bands at 2 k-points) on 16 vCPUs (AMD EPYC).", "Together these used 38 vCPU-minutes."]}}